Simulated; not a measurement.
{"formula": "PbInPuBr6", "space_group": "P-31c", "property": "Bader charges", "method": {"name": "r²SCAN+U (U = 1 eV on Pu), with Bader's analysis of the density", "program": "our DFT code", "known_error": "In our tests on over 100 crystals, our DFT code's and VASP's mean charges of an element differed by 0.01 e in the median, and by about 0.3 e at most, in perchlorates, where our DFT code's match a calculation with all the electrons."}, "notes": ["A Bader charge is not an oxidation state: in a salt it's usually smaller, and in an alloy it also counts how the atoms share the space.", "Our own script averages the atoms' charges, and gives any maximum of the density on a bond between two like atoms of a non-metal or metalloid to those atoms.", "The values leave out spin–orbit coupling.", "The remaining notes are on the crystal's structure and ground state.", "r²SCAN+U can choose the wrong magnetic order, or give one to a crystal that really has none."], "caution": "The crystal's structure or ground state is in some doubt; see the notes after the results.", "structure": {"cell": {"a": 7.678, "c": 13.812}, "sites": [["Pb", "2c", "1/3", "2/3", 0.25], ["In", "2b", 0, 0, 0], ["Pu", "2d", "2/3", "1/3", 0.25], ["Br", "12i", 0.0141, 0.368, 0.6303]], "relaxed_in": "r²SCAN+U (U = 1 eV on Pu)", "starting_structure": "a calculated one from the Alexandria database"}, "values": {"mean_charges_e": {"Pb": 1.22, "In": 0.79, "Pu": 1.94, "Br": -0.66}, "mean_basin_volumes_Å3": {"Pb": 25.7, "In": 33.5, "Pu": 21.7, "Br": 43.2}}, "ground_state": {"method": "r²SCAN+U", "program": "our DFT code", "energy_above_hull_meV_per_atom": 12, "magnetic_order": "ferromagnetic", "kind_of_order_is_decided_in_this_method": false}, "notes_on_the_results": {"notes": ["The basins leave out 4% of the cell, where the density is under 0.001 electrons per bohr³.", "The remaining notes are on the crystal's structure and ground state.", "The ground state's moments on plutonium are the spins alone, without the orbital moments that spin–orbit coupling brings. The real moments on plutonium, and their order, may be quite different, or they may vanish.", "The magnetic order is undecided, since the lowest states are too close to rank with confidence. The spins lie 7.7 Å or more apart and hardly couple, so they would be paramagnetic at all but the lowest temperatures.", "The gap depends on the order: in r²SCAN+U and on the same k-points, another state, with opposed spins and no net moment, has a gap that is 0.10 eV wider.", "An order of the f orbitals shifts atoms by up to 0.02 Å, which is averaged out in the structure that is given."]}, "run_times": {"this_property": ["Our DFT code, r²SCAN+U single point with Bader charges (18 atoms, 60 k-points, spin-polarised): 92 s on 16 vCPUs (Intel Xeon)."]}}